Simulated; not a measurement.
{"formula": "C14H16O3S", "space_group": "P-1", "property": "refractive index and optical absorption", "method": {"name": "r²SCAN+rVV10 by independent particles, moved to HSE06's gap, without excitons, local fields, phonons or spin–orbit coupling", "program": "dft", "known_error": "In our tests on three crystals of molecules or rare-gas atoms the refractive index was 6 to 9% too high, partly because their relaxed cells are denser than the measured ones."}, "notes": ["Local fields, which are strong in a molecule or a molecular ion, would lower the index most along its bonds, and can halve the birefringence, though they hardly changed a carbonate's.", "The onsets rest on HSE06's gap, which is too narrow in such crystals, and leave out excitons, which lower a real edge and so take back much of that error, or reverse it. In our two tests, that gap lay 0.3 and 0.4 eV above the measured edge of absorption.", "Coordinates of k are in the reciprocal axes of the conventional cell.", "The remaining notes are on the crystal's structure and ground state.", "In a crystal of molecules, the gap in r²SCAN+rVV10 was typically 35 to 45% narrower than by G₀W₀ in our tests."], "structure": {"cell": {"a": 5.061, "b": 7.713, "c": 16.481, "alpha": 97.39, "beta": 93.52, "gamma": 89.81}, "sites": [["C", "2i", 0.0346, 0.0754, 0.1427], ["C", "2i", 0.0351, 0.8732, 0.7794], ["C", "2i", 0.1199, 0.3062, 0.0528], ["C", "2i", 0.1712, 0.5503, 0.7098], ["C", "2i", 0.2247, 0.1507, 0.0922], ["C", "2i", 0.2416, 0.9901, 0.7642], ["C", "2i", 0.1933, 0.7146, 0.4957], ["C", "2i", 0.2798, 0.1072, 0.8361], ["C", "2i", 0.2443, 0.8467, 0.3645], ["C", "2i", 0.3977, 0.0048, 0.6988], ["C", "2i", 0.3657, 0.7276, 0.4242], ["C", "2i", 0.3817, 0.7471, 0.2207], ["C", "2i", 0.4121, 0.8635, 0.2938], ["C", "2i", 0.4656, 0.2405, 0.8458], ["H", "2i", 0.0475, 0.7984, 0.3415], ["H", "2i", 0.0039, 0.651, 0.4752], ["H", "2i", 0.1268, 0.4463, 0.6597], ["H", "2i", 0.1912, 0.578, 0.9818], ["H", "2i", 0.1489, 0.8444, 0.5267], ["H", "2i", 0.1966, 0.4948, 0.7673], ["H", "2i", 0.2149, 0.9769, 0.398], ["H", "2i", 0.2809, 0.0526, 0.0422], ["H", "2i", 0.2333, 0.6444, 0.2158], ["H", "2i", 0.353, 0.6163, 0.6989], ["H", "2i", 0.3733, 0.9135, 0.643], ["H", "2i", 0.2896, 0.6396, 0.541], ["H", "2i", 0.4059, 0.1936, 0.1284], ["H", "2i", 0.4377, 0.2218, 0.553], ["H", "2i", 0.3971, 0.5973, 0.3911], ["H", "2i", 0.4913, 0.3302, 0.9019], ["O", "2i", 0.1106, 0.0674, 0.8932], ["O", "2i", 0.1389, 0.6823, 0.9535], ["O", "2i", 0.2709, 0.4099, 0.0288], ["S", "2i", 0.1041, 0.2985, 0.2887]], "relaxed_in": "r²SCAN+rVV10", "starting_structure": "a measured one from the Crystallography Open Database"}, "values": {"refractive_index_at_long_wavelengths": 1.73, "electronic_permittivity": 3.0, "refractive_index_at_589_nm": 1.77, "refractive_index_at_589_nm_by_polarisation": {"at 48° from a": 1.59, "at 47° from c": 1.8, "at 42° from a": 1.91}, "birefringence_at_long_wavelengths": 0.276, "birefringence_at_589_nm": 0.322, "abbe_number": 24, "onset_of_direct_absorption_at_1_per_μm_eV": 4.4, "onset_above_band_gap_eV": 0.04, "onset_of_direct_absorption_at_10_per_μm_eV": 4.45, "direct_absorption_at_589_nm_per_μm": 0, "efficiency_of_an_ideal_solar_cell_0.5_μm_thick_by_direct_absorption_percent": 0.0}, "ground_state": {"method": "r²SCAN+rVV10", "program": "dft", "energy_above_hull_meV_per_atom": 148, "magnetic_order": "none"}, "notes_on_the_results": {"notes": ["Every transition is moved up by 0.82 eV, which makes the least direct gap 4.40 eV, as in HSE06. The band gap in HSE06 is 4.36 eV, and without phonons nothing is absorbed between the two.", "The transition across r²SCAN+rVV10's least direct gap, at the zone-boundary point k = (0.5, 0, −0.5), is weak: its Kane energy 2|p|²/m is 0.58 eV, as a mean over polarisations. Several states lie at each end, and the Kane energy is summed over those at one end. The first transition at that point whose mean Kane energy is 1 eV or more lies 0.52 eV higher. But absorption is strong just above that gap, so the transition across the least direct gap doesn't describe the edge.", "Some polarisation reaches 1 per μm at 4.40 eV, and at 4.91 eV all of them do, a spread of 0.51 eV. The first polarisation lies at 23° from c and the last at 42° from b, 86° apart.", "Up to 11 eV, the mean ε₂, smoothed by 0.1 eV, has peaks of 2.5 at 4.6 eV, 3.3 at 5.0 eV, 2.3 at 6.2 eV and 1.8 at 8.0 eV.", "The remaining notes are on the crystal's structure and ground state.", "Its volume ends 9% smaller than in the measured structure from which it began. The calculation leaves out thermal and zero-point expansion."]}, "run_times": {"this_property": ["HSE06 single point with band energies (68 atoms, 8 k-points, bands at 6 k-points): 40 s on 16 vCPUs (Intel Xeon).", "r²SCAN+rVV10 single point with independent-particle optics (68 atoms, 32 k-points, 254 bands, k·p interpolation between the k-points): 45 s on 16 vCPUs (AMD EPYC).", "r²SCAN+rVV10 single point with independent-particle optics (68 atoms, 32 k-points, 1 k-point for the optics, 101 empty bands): 36 s on 16 vCPUs (AMD EPYC).", "Together these used 32 vCPU-minutes."]}}